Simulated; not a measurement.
{"series": "Knocking atoms off bare Si(100), with buckled dimers (p(2×2)), then modified (added Br: 16 in the cell, or 13.5 per nm²), along the normal", "what_changes": "the kicked atoms", "about": "These values are gathered from the members' own records, and the series may have further members that aren't given here. A pair of members is compared in the methods that have both. The methods disagree on it if two put it in opposite orders, each by more than any stated margin, and it's otherwise too close to tell if one is within that margin. Signs are counted likewise. A percentage is null where the mean size is within the margin. Agreement between methods doesn't show that they're right.", "quantities": [{"quantity": "the least kick that takes it off, in eV", "methods_and_checks": ["Molecular dynamics in r²SCAN in VASP, on few k-points, with each threshold found to within 3%. Where surfaces are compared, each has one site, chosen for its few bonds to the host, and beside a foreign atom if any is. It needn't be the easiest site. A group's atoms all get the same velocity, and the threshold for a recoil of just one of them could be quite different. A sample was searched again in other functionals. Three thresholds in r²SCAN were checked against electron-beam damage. A threshold's largest part is the energy to free an atom, which was checked by 24 elements' cohesive energies, without zero-point or spin–orbit terms. In r²SCAN those are a mean of 0.36 eV (6%) off, and the differences between elements 0.51 eV (25%), of which 94% have the right sign. The three thresholds meet the marks that were set beforehand, but those differences miss theirs, of 20%, so a comparison between elemental solids is rough."], "members": [{"member": "Br from atom 83, with 1 bond to Si", "r²SCAN": 5.34}, {"member": "SiBr₃ from atom 69, with 1 bond to Si", "note": "Si₂Br₅ leaves.", "r²SCAN": 2.49}, {"member": "Si₂Br₅ from atom 50, with 1 bond to Si", "note": "Its own record lists doubts.", "r²SCAN": 1.88}]}, {"quantity": "the frozen removal energy, in eV", "methods_and_checks": ["In VASP, on few k-points. The energy to take the kicked atoms far away with every atom frozen, theirs and the slab's, as single points on the r²SCAN structure. The slab and the free atoms are each neutral, and each the lowest that a few starting spins led to. The other methods start from r²SCAN's electronic states, and only rVV10 has long-range dispersion. Nothing relaxes, so it's more than a desorption energy. It can't be measured."], "members": [{"member": "Br from atom 83, with 1 bond to Si", "r²SCAN": 3.62, "r²SCAN+rVV10": 3.72, "PBEsol": 3.83, "RPBE": 3.24, "HSE06": 3.56}, {"member": "SiBr₃ from atom 69, with 1 bond to Si", "r²SCAN": 2.46, "r²SCAN+rVV10": 2.9, "PBEsol": 2.54, "RPBE": 1.66, "HSE06": 2.3}, {"member": "Si₂Br₅ from atom 50, with 1 bond to Si", "note": "Its own record lists doubts.", "r²SCAN": 2.25, "r²SCAN+rVV10": 3.01, "PBEsol": 2.35, "RPBE": 1.01, "HSE06": 1.95}], "agreement": {"margin": 0.1, "all methods": {"on_each_member's_sign": {"agree": 3, "disagree": 0}, "on_each_pair's_order": {"agree": 2, "disagree": 1}}, "r²SCAN+rVV10 against r²SCAN": {"on_each_member's_sign": {"agree": 3, "disagree": 0}, "on_each_pair's_order": {"agree": 2, "disagree": 1}, "mean_difference": 0.433, "mean_absolute_difference_as_percent_of_the_mean_size": 15.6, "mean_absolute_difference_in_changes_between_members_as_percent_of_their_mean_size": 48.2}, "PBEsol against r²SCAN": {"on_each_member's_sign": {"agree": 3, "disagree": 0}, "on_each_pair's_order": {"agree": 3, "disagree": 0}, "mean_difference": 0.13, "mean_absolute_difference_as_percent_of_the_mean_size": 4.7, "mean_absolute_difference_in_changes_between_members_as_percent_of_their_mean_size": 9.5}, "RPBE against r²SCAN": {"on_each_member's_sign": {"agree": 3, "disagree": 0}, "on_each_pair's_order": {"agree": 3, "disagree": 0}, "mean_difference": -0.807, "mean_absolute_difference_as_percent_of_the_mean_size": 29.1, "mean_absolute_difference_in_changes_between_members_as_percent_of_their_mean_size": 62.8}, "HSE06 against r²SCAN": {"on_each_member's_sign": {"agree": 3, "disagree": 0}, "on_each_pair's_order": {"agree": 3, "disagree": 0}, "mean_difference": -0.173, "mean_absolute_difference_as_percent_of_the_mean_size": 6.2, "mean_absolute_difference_in_changes_between_members_as_percent_of_their_mean_size": 17.5}}}]}